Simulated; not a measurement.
{"material": "I4/mmm Pt₂Si(101) on I4/mmm TiGa₃(101)", "family": "joints between two conductors", "design": {"substrate": "TiGa3", "film": "Pt2Si", "fit": 1}, "method": "One abrupt interface between two stoichiometric slabs in vacuum, at 0 K, with the film strained to the substrate. Indices are on the axes of each space group's standard setting. Each crystal was relaxed beforehand in r²SCAN+rVV10 in VASP. The learned potential PET-MAD ranked its faces and endings, and with D3 chose the arrangement, and but for magnetic metals and some other magnets set the film's thinning and inner displacements and each slab's far face, which DFT holds as they are. r²SCAN+rVV10 in our DFT code (PAW, 480 eV, dipole correction) relaxed up to 6 Å on each side of the interface, and the same atoms of each slab alone, for up to three pairs of endings. The values are those of the pair with the highest work of separation less the cost of its two cuts, which is the potential's less what the bare slabs gain in DFT.", "check_against_measurements": {"summary": "The works were compared with published values for 30 pairs. The 6 pairs of solid elements, whose values rest on estimated surface energies, were 0.27 J/m² off (root mean square), but the 24 of a metal on a carbide, nitride or boride, mostly measured as liquid drops and then raised by 28% (the median by which the solid metals' calculated surface energies exceed their liquids' measured surface tensions), were 1.3 J/m² too high on average, and their differences hardly beat predicting none (1.15 against 1.26 J/m²). The work functions of 41 faces, nearly all of elements, were 0.31 eV off, and 0.11 eV too low on average. Works between other compounds, and the distance, are unchecked. About a fifth of the library was added after this comparison: most of its magnets, ordered alloys and semimetals, every crystal of over 24 atoms, and those with Pr, Nd or a noble gas.", "properties": {"work of separation": {"bar": "missed, with an error in a change of 1.18 J/m², against a bar of 0.45 and 1.44 for predicting no change", "least_change_taken_as_resolved": "1.45 J/m²"}, "contact potential": {"bar": "missed, with an error in a change of 0.41 eV, against a bar of 0.30 and 0.82 for predicting no change", "least_change_taken_as_resolved": "0.45 eV"}}}, "warnings": ["Nothing tests how far the two crystals would react in time, or whether this interface could be grown. Other faces, endings or oxygen contents can give very different values."], "substrate": {"formula": "TiGa3", "space_group": "I4/mmm", "lattice_lengths_A": [3.751, 3.751, 8.709], "face": "(101)", "cells_in_the_ending": 1, "outer_planes_before_relaxing": "Ga, Ti at 0.9 Å, Ga at 1.7 Å, Ga at 2.6 Å", "on_the_relaxed_bare_face": "each element's outermost atom lies at a depth of 0.0 Å for Ga and 0.9 Å for Ti", "bare_work_function_eV": 4.48}, "film": {"formula": "Pt2Si", "space_group": "I4/mmm", "lattice_lengths_A": [3.938, 3.938, 5.954], "face": "(101)", "cells_in_the_ending": 1, "outer_planes_before_relaxing": "Pt, Si at 0.8 Å, Pt at 1.6 Å", "on_the_relaxed_bare_face": "each element's outermost atom lies at a depth of 0.0 Å for Pt and 0.5 Å for Si", "note": "The lattice lengths are the unstrained crystal's, and the bare levels the strained film's.", "bare_work_function_eV": 5.11}, "fit": "5 cells of Pt₂Si(101) on 4 of TiGa₃(101), with [10-1] along [1-3-1], in 71.1 Å² and 124 atoms; the film is strained by +4.0% and −2.6% in the plane and −0.1% along its normal", "values": {"work_of_separation_J_per_m2": 2.96, "shortest_distance_across_A": 2.43, "contact_potential_eV": 0.63}, "standard_errors": {}, "definitions": {"work_of_separation_J_per_m2": "The energy to part the interface into two relaxed slabs, with the film still strained.", "shortest_distance_across_A": "The shortest distance between an atom of the substrate and one of the film.", "contact_potential_eV": "The film's work function less the substrate's, on the bare faces that join."}, "search": ["the learned potential PET-MAD, with D3's dispersion, relaxed 32 placings of 2 pairs of endings, and has a work of separation of 3.05 J/m² for this one", "TiGa₃ ends, before relaxing and in one cell of its face, in Ga, Ti at 0.9 Å, Ga at 1.7 Å, Ga at 2.6 Å", "Pt₂Si ends, before relaxing and in one cell of its face, in Pt, Si at 0.8 Å, Pt at 1.6 Å"], "other_endings": ["in the same DFT with TiGa₃ ending in Ga, Ga at 0.9 Å, Ti at 1.7 Å, Ga at 2.6 Å, which ranks 0.48 J/m² behind: contact potential +0.69 eV and work of separation 2.49 J/m², with a bare work function of 4.42 eV for TiGa₃ and Pt–Ga nearest across (its joined cell's furthest atom, of Pt, moved 1.04 Å)"], "bonding": "shortest distance across 2.43 Å (Pt–Ga, the film's atom first); contacts within 1.17 times their covalent radii and 0.7 Å of both atoms' shortest: Pt–Ga 18.3 per nm² at 2.43–2.95 Å, Si–Ga 2.8 per nm² at 2.60–2.66 Å, Pt–Ti 12.7 per nm² at 2.61–3.14 Å, Si–Ti 2.8 per nm² at 2.87–2.95 Å", "structure": {"cell_A": [[5.626, 4.741, 0.0], [-3.751, 9.482, 0.0], [0.0, 0.0, 38.4]], "symbols": "Ga Ga Ti Ga Ga Ga Ti Ga Ga Ga Ti Ga Ga Ga Ti Ga Ga Ga Ti Ga Ga Ga Ti Ga Ga Ga Ti Ga Ga Ga Ti Ga Ga Ga Ti Ga Ga Ga Ti Ga Ga Ga Ti Ga Ga Ga Ti Ga Ga Ga Ti Ga Ga Ga Ti Ga Ga Ga Ti Ga Ga Ga Ti Ga Pt Si Pt Pt Si Pt Pt Si Pt Pt Si Pt Pt Si Pt Pt Si Pt Pt Si Pt Pt Si Pt Pt Si Pt Pt Si Pt Pt Si Pt Pt Si Pt Pt Si Pt Pt Si Pt Pt Si Pt Pt Si Pt Pt Si Pt Pt Si Pt Pt Si Pt Pt Si Pt", "substrate_atoms": 64, "positions_from_the_learned_potential_A": [[0.0, 8.42, 6.61], [1.87, 6.82, 7.25], [-0.0, 5.0, 8.14], [-0.0, 7.73, 9.12], [1.88, 5.74, 9.9], [1.87, 8.51, 10.76], [-0.0, 6.51, 11.62], [-0.0, 9.26, 12.48], [1.88, 7.26, 13.34], [-0.0, 5.28, 14.19], [0.02, 8.02, 15.1], [1.86, 6.03, 15.91], [1.92, 8.85, 16.8], [0.01, 6.77, 17.63], [-1.77, 4.89, 18.57], [2.2, 7.78, 19.24], [1.88, 13.16, 6.61], [-1.88, 6.82, 7.25], [1.87, 9.74, 8.14], [1.88, 12.47, 9.12], [-1.87, 5.74, 9.9], [-1.88, 8.51, 10.76], [1.88, 11.26, 11.62], [1.88, 14.0, 12.48], [-1.88, 7.26, 13.34], [1.89, 10.01, 14.19], [1.87, 12.76, 15.06], [-1.86, 6.03, 15.94], [-1.88, 8.77, 16.78], [1.88, 11.47, 17.65], [-0.02, 9.49, 18.55], [-2.06, 7.7, 19.36], [1.88, 3.68, 6.61], [-0.0, 11.56, 7.25], [-1.88, 9.74, 8.14], [1.88, 2.99, 9.12], [0.0, 10.48, 9.9], [3.75, 3.77, 10.76], [1.88, 1.77, 11.62], [1.88, 4.52, 12.48], [-0.0, 12.0, 13.34], [-1.87, 9.99, 14.18], [1.86, 3.26, 15.03], [0.02, 10.73, 15.88], [3.69, 4.03, 16.73], [1.9, 1.94, 17.52], [5.53, 4.73, 18.43], [-0.13, 12.18, 19.14], [3.75, 8.42, 6.61], [-0.0, 2.08, 7.25], [3.75, 5.0, 8.14], [3.75, 7.73, 9.12], [0.0, 1.0, 9.9], [-0.0, 3.77, 10.76], [3.75, 6.51, 11.62], [3.75, 9.26, 12.48], [-0.0, 2.52, 13.34], [3.74, 5.26, 14.17], [3.75, 8.02, 15.05], [-0.01, 1.27, 15.85], [-0.01, 4.06, 16.76], [3.75, 6.68, 17.57], [1.85, 4.8, 18.52], [0.1, 2.59, 19.07], [2.44, 8.82, 31.79], [2.79, 6.57, 31.34], [-0.92, 3.47, 30.37], [2.83, 6.69, 28.82], [-0.96, 3.51, 27.96], [2.37, 8.84, 27.17], [-1.08, 3.43, 25.53], [2.25, 8.78, 24.74], [2.57, 6.53, 23.9], [2.11, 8.83, 22.35], [-0.09, 9.22, 21.35], [4.26, 8.1, 20.89], [0.93, 5.02, 31.79], [1.29, 2.77, 31.34], [3.21, 4.42, 30.37], [1.33, 2.9, 28.82], [3.16, 4.45, 27.96], [0.87, 5.05, 27.17], [3.05, 4.38, 25.53], [0.76, 4.98, 24.71], [1.1, 2.73, 23.9], [0.62, 4.99, 22.26], [-1.68, 5.6, 21.42], [2.92, 4.33, 20.87], [5.06, 5.97, 31.79], [1.66, 13.2, 31.34], [-2.04, 10.11, 30.37], [1.7, 13.33, 28.82], [-2.09, 10.14, 27.96], [5.0, 6.0, 27.17], [-2.2, 10.07, 25.53], [4.89, 5.9, 24.73], [1.44, 13.11, 23.88], [4.8, 5.88, 22.34], [2.4, 6.55, 21.49], [-2.42, 9.99, 20.64], [-0.19, 11.66, 31.79], [0.16, 9.41, 31.34], [2.08, 11.05, 30.37], [0.2, 9.54, 28.82], [2.04, 11.09, 27.96], [-0.25, 11.69, 27.17], [1.92, 11.01, 25.53], [-0.37, 11.59, 24.71], [-0.07, 9.33, 23.9], [-0.44, 11.47, 22.25], [1.06, 2.75, 21.49], [1.69, 10.85, 20.43], [-1.69, 7.87, 31.79], [-1.34, 5.62, 31.34], [0.58, 7.26, 30.37], [-1.3, 5.75, 28.82], [0.54, 7.3, 27.96], [-1.75, 7.89, 27.17], [0.42, 7.22, 25.53], [-1.88, 7.82, 24.74], [-1.53, 5.59, 23.91], [-1.92, 7.8, 22.29], [1.43, 13.13, 21.45], [0.12, 6.85, 20.23]], "relaxed_positions_A": [[0.0, 8.42, 6.61], [1.87, 6.82, 7.25], [-0.0, 5.0, 8.14], [-0.0, 7.73, 9.12], [1.88, 5.74, 9.9], [1.87, 8.51, 10.76], [0.0, 6.51, 11.62], [0.0, 9.26, 12.48], [1.88, 7.26, 13.34], [-0.0, 5.28, 14.18], [-0.0, 8.02, 15.12], [1.85, 6.04, 15.92], [1.89, 8.83, 16.83], [0.02, 6.79, 17.65], [-1.76, 4.91, 18.57], [2.12, 8.0, 19.39], [1.88, 13.16, 6.61], [-1.88, 6.82, 7.25], [1.87, 9.74, 8.14], [1.88, 12.47, 9.12], [-1.87, 5.74, 9.9], [-1.88, 8.51, 10.76], [1.88, 11.26, 11.62], [1.88, 14.0, 12.48], [-1.88, 7.26, 13.34], [1.89, 10.01, 14.2], [1.85, 12.76, 15.07], [-1.88, 6.02, 15.94], [-1.94, 8.75, 16.8], [1.86, 11.46, 17.65], [-0.13, 9.47, 18.58], [-2.09, 7.65, 19.36], [1.88, 3.68, 6.61], [-0.0, 11.56, 7.25], [-1.88, 9.74, 8.14], [1.88, 2.99, 9.12], [0.0, 10.48, 9.9], [3.75, 3.77, 10.76], [1.88, 1.77, 11.62], [1.88, 4.52, 12.48], [0.0, 12.0, 13.34], [-1.89, 10.0, 14.19], [1.86, 3.27, 15.05], [0.01, 10.73, 15.87], [3.68, 4.03, 16.77], [1.9, 1.92, 17.51], [5.46, 4.75, 18.52], [-0.15, 12.12, 19.19], [3.75, 8.42, 6.61], [-0.0, 2.08, 7.25], [3.75, 5.0, 8.14], [3.75, 7.73, 9.12], [0.0, 1.0, 9.9], [-0.0, 3.77, 10.76], [3.75, 6.51, 11.62], [3.75, 9.26, 12.48], [0.0, 2.52, 13.34], [3.73, 5.27, 14.17], [3.75, 8.03, 15.09], [-0.06, 1.27, 15.87], [0.01, 4.08, 16.78], [3.69, 6.72, 17.63], [1.85, 4.81, 18.59], [0.13, 2.62, 19.05], [2.57, 8.83, 31.84], [2.92, 6.58, 31.4], [-0.79, 3.48, 30.42], [2.96, 6.7, 28.87], [-0.83, 3.52, 28.01], [2.5, 8.85, 27.22], [-0.94, 3.44, 25.59], [2.38, 8.77, 24.8], [2.69, 6.52, 23.93], [2.21, 8.81, 22.39], [-0.01, 9.17, 21.43], [4.33, 8.05, 20.89], [1.07, 5.03, 31.84], [1.42, 2.78, 31.4], [3.34, 4.43, 30.42], [1.46, 2.91, 28.87], [3.3, 4.46, 28.01], [1.0, 5.06, 27.22], [3.18, 4.39, 25.59], [0.88, 4.98, 24.75], [1.2, 2.72, 23.92], [0.69, 4.97, 22.27], [-1.63, 5.57, 21.45], [3.0, 4.33, 20.89], [5.19, 5.98, 31.84], [1.79, 13.21, 31.4], [-1.91, 10.12, 30.42], [1.83, 13.34, 28.87], [-1.96, 10.15, 28.01], [5.13, 6.01, 27.22], [-2.07, 10.08, 25.59], [5.0, 5.9, 24.77], [1.55, 13.1, 23.9], [4.89, 5.86, 22.36], [2.44, 6.53, 21.51], [-2.39, 9.95, 20.64], [-0.06, 11.67, 31.84], [0.29, 9.42, 31.4], [2.21, 11.06, 30.42], [0.33, 9.55, 28.87], [2.17, 11.1, 28.01], [-0.12, 11.7, 27.22], [2.06, 11.02, 25.59], [-0.25, 11.61, 24.74], [0.05, 9.34, 23.96], [-0.38, 11.44, 22.25], [1.12, 2.72, 21.52], [1.7, 10.75, 20.39], [-1.56, 7.88, 31.84], [-1.21, 5.63, 31.4], [0.71, 7.27, 30.42], [-1.17, 5.76, 28.87], [0.67, 7.31, 28.01], [-1.62, 7.9, 27.22], [0.56, 7.23, 25.59], [-1.77, 7.83, 24.76], [-1.41, 5.6, 23.94], [-1.85, 7.78, 22.28], [1.5, 13.06, 21.47], [0.11, 6.82, 20.22]], "largest_force_eV_per_A": 0.037}, "run_times": ["structure search with the learned potential PET-MAD and D3 (124 atoms): 240 s on 16 vCPUs (AMD EPYC).", "r²SCAN+rVV10 relaxation of a slab in our DFT code, 5 runs (60 to 124 atoms): 42 to 262 s each on 16 vCPUs (AMD EPYC).", "r²SCAN+rVV10 single point of a slab in our DFT code, 4 runs (60 to 124 atoms): 68 to 342 s each on 16 vCPUs (AMD EPYC).", "r²SCAN+rVV10 single point of a slab in our DFT code (124 atoms): 312 s on 60 vCPUs (AMD EPYC)."]}